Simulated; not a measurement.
{"reaction": "InH2(NMe2) → InH3 + MeN=CH2", "what": "β-Hydride elimination from NMe2 in (dimethylamido)dihydridoindium, in the gas", "ligands": {"NMe2": "dimethylamido"}, "about": "Each species is calculated as one uncharged molecule in vacuum, in its lowest form found, whatever its form in a real solid, liquid or vapour. Molecules are chosen to fill series, and some have never been made.", "series": ["β-Hydride elimination from NMe2 in MH2(NMe2), in the gas", "β-Hydride elimination from X in InH2X, in the gas", "β-Hydride elimination from NMe2 in In(NMe2)Z2, in the gas"], "method": {"program": "The DFT code, in Gaussian basis sets, with all electrons and scalar relativity (X2C).", "structures": "Shapes, conformers and spins were searched with the learned potential OrbMol-v2. The lowest few of each spin were then relaxed in PBE0-D3(BJ), which also gave the harmonic vibrations. That used x2c-TZVPPall on C and H, and the energies' basis on other atoms.", "energies": "Single points on those structures, each with a search for lower electronic states, in x2c-TZVPPall (quadruple zeta from K on) with added diffuse functions, and with no counterpoise correction. Open shells are unrestricted, and so is a singlet where that lowers it. Each species has the spin that is lowest in ωB97M-V, which is the main method. ωB97M(2) is a double hybrid.", "CCSD(T)": "On restricted Hartree–Fock orbitals, in x2c-TZVPPall, plus MP2's change on going to x2c-QZVPPall with added diffuse functions. Hf to Hg instead have cc-pwCVTZ-PP and cc-pwCVQZ-PP, with core potentials. The valence is correlated, with any shells just under it, and the rest is frozen. It isn't extrapolated to a complete basis.", "thermal_terms": "An ideal gas at 1 bar, of rigid rotors with PBE0-D3(BJ)'s unscaled harmonic vibrations. The entropy of modes under about 100 cm⁻¹ is damped by Grimme's formula. Only one conformer counts, so entropies and free energies of floppy molecules are rough. All the methods share these terms, and the spin–orbit shift.", "charges_and_bond_orders": "Intrinsic charges and spin populations come from the DFT code's own form of intrinsic atomic orbitals, and bond orders are Wiberg–Mayer indices in similar orbitals.", "spin_orbit_coupling": "Its shift is that of self-consistent two-component PBE0, in a triple-zeta basis with spin–orbit core potentials on heavy atoms. A light degenerate radical has its first-order lowering instead, and a free F, Cl or Br atom has its hydride's shift plus that lowering (an atom's from the DFT code's built-in PBE atom)."}, "check_against_measurements": "This kind of step is unchecked, as the check had no such case. On 16 measured enthalpies of reductive elimination (of H2, CH4, SiH4 or a halogen, mostly from groups 13 and 14), ωB97M-V is off by a mean of 11 kJ/mol (3.7%), and passes the marks that were set beforehand.", "check_of_the_search": "Of 139 random reactions that were searched again, with 2.5 times the effort and other random starts, 0 of 263 species and 2 of 32 saddles came out over 4 kJ/mol lower. The largest fall in a barrier was 41 kJ/mol (13%). The reaction enthalpies moved by a mean of 0.1 kJ/mol (0.04%). That leaves out 1 whose repeat hadn't ended.", "products_less_reactants": {"enthalpy_at_298_K_kJ_per_mol": {"ωB97M-V": 108.9, "PBE0-D3(BJ)": 120.8, "r²SCAN-D4": 118.5, "ωB97M(2)": 115.6, "CCSD(T)": 113.4}, "agreement": "The 5 values agree on its sign. They span 12 kJ/mol, or 11% of ωB97M-V's.", "its_parts_kJ_per_mol": {"ωB97M-V electronic energy": 128.5, "spin–orbit shift": -0.2, "PBE0-D3(BJ) zero-point energy": -22.3, "heating to 298 K": 2.9}, "PBE0-D3(BJ)_entropy_at_298_K_J_per_mol_K": 151, "ωB97M-V_Gibbs_energy_at_1_bar_kJ_per_mol": {"298 K": 64, "500 K": 34, "700 K": 4}, "D3(BJ)_dispersion's_part_of_PBE0's_value_kJ_per_mol": 8.2}, "barrier": {"path": "One step, in the reactant's spin, in which a hydrogen moves from the ligand's β carbon to the centre, through a four-membered ring. No other mechanism was searched, and one may be faster.", "search": "It's the lowest found in 16 tries with the learned potential OrbMol-v2, refined in PBE0-D3(BJ). It was followed downhill to both sides in PBE0-D3(BJ) too.", "check_against_measurements": "This reaction counts as unchecked, as the check had too few cases like it. A check on 9 measured activation energies (of β-hydride elimination from alkyls of B, Al and Ga, and of the decay of SiH4, Si2H6 and GeH4) missed its marks, as only 5 gave a saddle in PBE0. With ωB97M-V added for such saddles, 9 of the same cases give one, and ωB97M-V is off by a mean of 10 kJ/mol (6.3%), and most on Si2H6, whose saddle lies under its products. Its changes between like molecules are 83% off, and too few are clear for a verdict.", "from_the_separate_reactants_to_the_saddle_without_tunnelling": {"enthalpy_at_298_K_kJ_per_mol": {"ωB97M-V": 142.4, "PBE0-D3(BJ)": 140.0, "r²SCAN-D4": 128.4, "ωB97M(2)": 145.4, "CCSD(T)": 143.7}, "agreement": "The 5 values agree on its sign. They span 17 kJ/mol, or 12% of ωB97M-V's.", "its_parts_kJ_per_mol": {"ωB97M-V electronic energy": 157.8, "spin–orbit shift": 0.1, "PBE0-D3(BJ) zero-point energy": -14.2, "heating to 298 K": -1.3}, "PBE0-D3(BJ)_entropy_at_298_K_J_per_mol_K": 3, "ωB97M-V_Gibbs_energy_at_1_bar_kJ_per_mol": {"298 K": 142, "500 K": 141, "700 K": 141}, "D3(BJ)_dispersion's_part_of_PBE0's_value_kJ_per_mol": -0.9}, "saddle_in_PBE0-D3(BJ)": {"imaginary_wavenumber_cm⁻¹": 758, "breaking": [{"bond": "C–H", "length_Å": 1.685, "order": 0.32}, {"bond": "In–N", "length_Å": 2.292, "order": 0.46}], "forming": [{"bond": "In–H", "length_Å": 1.904, "order": 0.51}], "moving_hydrogen's_intrinsic_charge_e": -0.15, "centre's_intrinsic_charge_e": 0.58, "atoms_Å": "In 0.000 0.000 0.000; H 0.621 1.323 0.868; H -1.226 -1.175 0.114; C 1.423 -0.825 -1.877; N 1.928 -1.041 -0.672; C 3.124 -0.270 -0.377; H 0.276 0.409 -1.839; H 0.681 -1.527 -2.248; H 1.987 -0.296 -2.650; H 3.937 -0.546 -1.056; H 3.450 -0.476 0.642; H 2.966 0.814 -0.466"}}, "rates": {"method": "Transition-state theory for this one path, with no tunnelling or recrossing. It's capped where the step or its reverse would outrun the collisions of hard spheres 5 Å across. It's the forward rate alone, in the high-pressure limit, so a small molecule at a reactor's pressure can be far slower, and a surface far faster. The rates aren't checked against measurements, and an error of 10 kJ/mol changes one 8-fold at 300 °C. The methods share their entropies, whose error can be tenfold too, and isn't in the spread.", "200 °C": {"log10_of_the_rate_per_s": {"ωB97M-V": -2.6, "PBE0-D3(BJ)": -2.3, "r²SCAN-D4": -1.0, "ωB97M(2)": -2.9, "CCSD(T)": -2.7}, "spread_across_methods_in_powers_of_ten": 1.9, "in_ωB97M-V": {"set_by": "the saddle", "ΔH_kJ_per_mol": 142, "log10_of_the_prefactor_of_exp(−ΔH/RT)_per_s": 13.1}}, "300 °C": {"log10_of_the_rate_per_s": {"ωB97M-V": 0.2, "PBE0-D3(BJ)": 0.4, "r²SCAN-D4": 1.5, "ωB97M(2)": -0.1, "CCSD(T)": 0.1}, "spread_across_methods_in_powers_of_ten": 1.6, "in_ωB97M-V": {"set_by": "the saddle", "ΔH_kJ_per_mol": 142, "log10_of_the_prefactor_of_exp(−ΔH/RT)_per_s": 13.2}}, "400 °C": {"log10_of_the_rate_per_s": {"ωB97M-V": 2.2, "PBE0-D3(BJ)": 2.4, "r²SCAN-D4": 3.3, "ωB97M(2)": 2.0, "CCSD(T)": 2.1}, "spread_across_methods_in_powers_of_ten": 1.3, "in_ωB97M-V": {"set_by": "the saddle", "ΔH_kJ_per_mol": 142, "log10_of_the_prefactor_of_exp(−ΔH/RT)_per_s": 13.2}}}, "species": [{"species": "InH2(NMe2)", "name": "(dimethylamido)dihydridoindium", "formula": "C2H8InN", "spin": "singlet", "starts_relaxed": {"by the learned potential": 24, "by DFT, until clearly higher": 1}, "in_PBE0-D3(BJ)": {"bonds_to_the_centre": [{"ligand": "H", "count": 2, "distances_Å": {"In–H": 1.713}, "bond_order": 0.93, "relaxed_force_constant_N_per_m": 195, "ligand's_intrinsic_charge_e": -0.17}, {"ligand": "NMe2", "count": 1, "distances_Å": {"In–N": 2.019}, "bond_order": 0.99, "relaxed_force_constant_N_per_m": 294, "ligand's_intrinsic_charge_e": -0.33}], "angles_degrees": {"H–In–H": [132], "H–In–N": [114]}, "centre's_charge_e": {"intrinsic": 0.67, "Bader": 1.22}, "dipole_moment_D": 0.08, "highest_filled_level_eV": -5.96, "orbital_gap_eV": 4.72, "zero_point_energy_kJ_per_mol": 245.0, "entropy_at_298_K_J_per_mol_K": 339, "strongest_harmonic_infrared_bands_[cm⁻¹,km/mol]": [[518, 86], [1013, 88], [1846, 310], [2962, 267], [2988, 113]], "atoms_Å": "In 0.000 0.000 0.000; H 0.595 0.325 1.573; H -1.587 -0.175 -0.620; C 1.189 -0.495 -2.778; N 1.448 -0.216 -1.391; C 2.854 -0.112 -1.106; H 0.117 -0.569 -2.970; H 1.652 -1.441 -3.097; H 1.592 0.293 -3.434; H 3.390 -1.040 -1.354; H 3.025 0.098 -0.049; H 3.328 0.693 -1.688"}}, {"species": "InH3", "name": "indium trihydride", "formula": "H3In", "spin": "singlet", "starts_relaxed": {"by the learned potential": 16, "by DFT, until clearly higher": 3}, "in_PBE0-D3(BJ)": {"bonds_to_the_centre": [{"ligand": "H", "count": 3, "distances_Å": {"In–H": 1.725}, "bond_order": 0.94, "relaxed_force_constant_N_per_m": 189, "ligand's_intrinsic_charge_e": -0.18}], "angles_degrees": {"H–In–H": [120]}, "centre's_charge_e": {"intrinsic": 0.55, "Bader": 1.1}, "dipole_moment_D": 0.0, "highest_filled_level_eV": -8.17, "orbital_gap_eV": 6.27, "zero_point_energy_kJ_per_mol": 43.5, "entropy_at_298_K_J_per_mol_K": 229, "strongest_harmonic_infrared_bands_[cm⁻¹,km/mol]": [[603, 333], [622, 185], [1812, 604]], "atoms_Å": "In 0.000 0.000 0.000; H -1.164 -0.651 -1.095; H 1.631 -0.562 -0.040; H -0.467 1.212 1.135"}}, {"species": "MeN=CH2", "name": "N-methylmethanimine", "formula": "C2H5N", "smiles": "C=NC", "spin": "singlet"}], "run_times": ["search over shapes, conformers and spins, with the learned potential OrbMol-v2, 3 runs (4 to 12 atoms): 14 to 51 s each on 4 vCPUs (AMD EPYC).", "PBE0-D3(BJ) relaxations and vibrations, in the DFT code, 3 runs (4 to 12 atoms): 34 to 162 s each on 4 vCPUs (AMD EPYC).", "single points in four functionals, with PBE0's charges and bond orders, in the DFT code, 4 runs (4 to 12 atoms): 23 to 113 s each on 4 vCPUs (AMD EPYC).", "PBE0 single points without and with spin–orbit coupling, in the DFT code, 4 runs (4 to 12 atoms): 4 to 13 s each on 4 vCPUs (AMD EPYC).", "CCSD(T) in a triple-zeta basis, and MP2 in a quadruple-zeta one, in the DFT code, 2 runs (12 atoms): 45 to 51 s each on 16 vCPUs (AMD EPYC).", "CCSD(T) in a triple-zeta basis, and MP2 in a quadruple-zeta one, in the DFT code (4 atoms): 9 s on 4 vCPUs (AMD EPYC).", "CCSD(T) in a triple-zeta basis, and MP2 in a quadruple-zeta one, in the DFT code (8 atoms): 6 s on 8 vCPUs (AMD EPYC).", "search for the saddle point, with the learned potential OrbMol-v2 (12 atoms): 152 s on 4 vCPUs (AMD EPYC).", "PBE0-D3(BJ) saddle search and vibrations, in the DFT code (12 atoms): 419 s on 4 vCPUs (AMD EPYC)."]}